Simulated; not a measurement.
{"material": "amorphous Si₇₂Sc₂₈ oxide", "family": "silicate, aluminate and oxynitride glasses", "design": {"Al": 0, "Mg": 0, "Sr": 0, "La": 0, "Y": 0, "Sc": 28, "Ta": 0, "Ti": 0, "nitrogen": 0}, "nominal_atomic_percent": {"Si": 25.18, "Sc": 9.79, "O": 65.03}, "method": "A learned potential (a NEP fitted to r²SCAN) cooled 16 melts of about 401 atoms from 3976 K at 7 K/ps in LAMMPS. Anions were kept from pairing in the melts, and any percentage of N in the name is of the anions. The densities and neighbours are the potential's, at 300 K, over the 16 that stayed amorphous. The mean coordination counts the anions around a cation, which lie within 2.75 Å of Sc and 2.1 Å of Si. The neighbours are counted in the same way. The rest are means over small cells, which the potential quenched faster. r²SCAN in the DFT code relaxed the atoms without spin, in a cell whose volume the potential had set, and HSE06 was run on the result. A gap lies between a cell's highest filled and lowest empty levels at Γ, so tail and defect states count. The formation energy is from the elements' crystals and O₂ and N₂ molecules, with no correction. The quench is many orders of magnitude faster than any real melt's, and the glass has no hydrogen or pores, so a deposited film may be denser or lighter. This composition may crystallise or unmix when it is really melted.", "check_against_measurements": {"summary": "This method's density was compared with 56 measurements on bulk silicate, aluminate and oxynitride glasses, of which 23 were new after the potential's last refit. It was 4% low on average and 11% low at worst, in the only glass with Ta, and a change between two glasses was off by 3.7% (root mean square). Only one glass had Ti, and every one with nitrogen also had Mg, Sr, Sc, Y or La. The number density is the same quantity over the known mean mass, so it has the same errors. No deposited film was compared, and nor was any gap, formation energy or coordination number.", "properties": {"density": {"bar": "met", "least_change_taken_as_resolved": "8%"}, "number density": {"bar": "met", "least_change_taken_as_resolved": "8%"}}}, "density_g_per_cm3": {"mean": 2.523, "standard_error": 0.009}, "atoms_per_nm3": {"mean": 69.447, "standard_error": 0.263}, "mean_coordination": {"mean": 4.379, "standard_error": 0.008}, "formation_energy_ev_per_atom": {"mean": -3.09, "standard_error": 0.002}, "r2scan_gap_ev": {"mean": 4.203, "standard_error": 0.163}, "hse06_gap_ev": {"mean": 5.555, "standard_error": 0.155}, "each_glass_density_g_per_cm3": [2.476, 2.5, 2.527, 2.462, 2.54, 2.518, 2.572, 2.55, 2.502, 2.533, 2.509, 2.565, 2.526, 2.568, 2.561, 2.458], "neighbours": {"Sc": {"O": {"number": 5.341, "distance_angstrom": 2.14}}, "Si": {"O": {"number": 4.004, "distance_angstrom": 1.629}}}, "small_cells": {"asked": 6, "relaxed": 6, "with_hse06": 6, "whose_relaxation_ended_early": 0, "with_crystalline_order": 0}, "run_times": ["a learned potential's quench at 7 K/ps in LAMMPS, 4 melts to a run, 4 runs (398 to 403 atoms): 3,692 to 4,913 s each on 4 vCPUs (AMD EPYC).", "a learned potential's quench of 6 small cells in LAMMPS (80 atoms): 195 s on 4 vCPUs (AMD EPYC).", "r²SCAN relaxation, 6 runs (80 atoms): 32 to 164 s each on 16 vCPUs (AMD EPYC, Intel Xeon).", "r²SCAN single point, 6 runs (80 atoms): 6 to 20 s each on 16 vCPUs (Intel Xeon).", "HSE06 single point, 6 runs (80 atoms): 16 to 44 s each on 16 vCPUs (AMD EPYC, Intel Xeon)."]}